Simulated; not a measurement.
{"property": "the formation energy and dipole of a step, from a vicinal face", "crystal": "bcc Mo", "terrace": "(110)", "step": "the step along [1-10]", "vicinal_face": "(9 9 -2)", "PBEsol_sizes_ang": {"terraces' width": 14.08, "step's period": 4.42, "step's height": 2.21}, "series": ["The step along [1-10] on Mo(110), by the terraces' width", "The step along [1-10] between (110) terraces, on the (9 9 -2) faces of bcc crystals, by the crystal"], "method": "Plane-wave PAW DFT in VASP 6.6.1, in r²SCAN+rVV10, PBEsol, RPBE and LDA, with the dataset Mo_pv (made for PBE), a cutoff of 400 eV and 0.3 eV of first-order Methfessel–Paxton smearing, from which the energies are extrapolated to none. In rVV10, b is 11.95. PBEsol relaxed the atoms, keeping their symmetry, until no force passed 0.007 eV/Å, with rough real-space projectors and 12 k-points in the whole zone. Each method's energy is a single point on that structure, stretched to the method's own bulk lattice, on 64 k-points in PBEsol and as dense a mesh in the others. Each slab's energy includes a small correction for the truncation of its Ewald sum. The runs have no spin. There is no spin–orbit, zero-point or thermal term. No reconstruction was tried, though some real faces and edges have one.", "definitions": "A vicinal face is a regular staircase of terraces and steps, each one layer high. The step's energy is the face's energy less that of its terraces, for each period or length of step, so it includes the steps' interaction at this spacing. The terraces' part is read from a straight line through the energies of relaxed flat slabs of 4 to 12 layers, whose single points have 1525 k-points, at as many Mo atoms for the area projected on the terrace. That fit, and the mean that gives the terrace's work function, weight the thicker slabs more. The dipole is the fall in the work function from the flat terrace's, times the face's area for each period of step and the vacuum's permittivity, and is positive with its positive end outward. Each slab was cut from the bulk crystal with a centre of inversion, so that its two faces are alike, and no atom is held. Lengths are in Å, and atoms are listed from the outermost in. Neighbours are those within 3.25 Å as cut. An atom's move and the mean change in its distances to them are from the slab as cut. Its d centre is the mean energy of its filled d states, relative to the Fermi level.", "known_errors": "This method missed our check against 13 measured step energies, some of which are free energies at high temperature. r²SCAN+rVV10's median error was 17% (PBEsol 11%, LDA 14%, RPBE 41%), within our mark of 20%, but only 61% of clearly different pairs came in the right order, where we asked for 80%. Its eight values on Cu, Ag, Pt and Pb were all within 20%, and two on TiN(100) within 31%. On Nb(110) it was five times the measured value, whose surface probably held oxygen. Its dipoles were 28% under the measured one on Cu(111), and 76% under on Pt(111). In PBEsol tests, steps' energies on Cu(111), Cu(100), Ru(0001), Mo(110) and Ir(111) stayed within ±1.5% in slabs 16 to 24 Å thick. Al's were up to 17% higher at 18 Å than at 24 Å with a denser k-mesh and wider smearing, and their dipoles were up to 3.5 times as large, or of the other sign. From 24 to 36 Å, four of Al's then stayed within ±3%, though their dipoles still moved by 10 to 28%. One on Ir(110) varied by ±9% from 18 to 30 Å, one on Pb(100) by ±10% from 18 to 24 Å, and one on Pb(111) by ±13% from 18 to 36 Å. On wide terraces of Cu and Ag, a k-mesh 1.7 times as dense each way moved them by 1 to 3%. Relaxing in each method moved those on Cu, Ru, Mo and TiN(100) by at most 0.5%. None of 13 steps found a lower structure when shaken in a cell twice as long.", "step_energy_meV_per_period": {"r²SCAN+rVV10": 869, "PBEsol": 818, "RPBE": 697, "LDA": 823}, "step_energy_meV_per_ang": {"r²SCAN+rVV10": 195.2, "PBEsol": 184.8, "RPBE": 155.3, "LDA": 187.0}, "agreement": "The methods agree on its sign, and their range is 22% of their mean.", "changes_in_PBEsol's_energy_per_period_in_numerical_checks": {"a slab about 13 Å thick in place of 18": "+24 meV (3%)", "a k-mesh about 1.25 times as coarse each way": "+2 meV (0%)", "the two flat slabs of the nearest thicknesses in place of the line through all": "-2 meV (0%)"}, "trial_with_spin": "In r²SCAN+rVV10, on the relaxation's k-mesh and begun with 1 μB on each transition-metal atom, the thinner slab kept no moment over 0.05 μB.", "vicinal_face's_surface_energy_J_per_m2": {"r²SCAN+rVV10": 3.534, "PBEsol": 3.305, "RPBE": 2.783, "LDA": 3.402}, "vicinal_face's_work_function_eV": {"r²SCAN+rVV10": 4.47, "PBEsol": 4.45, "RPBE": 4.18, "LDA": 4.65}, "step_dipole_debye_per_period": {"r²SCAN+rVV10": 0.367, "PBEsol": 0.348, "RPBE": 0.337, "LDA": 0.339}, "change_in_PBEsol's_dipole_on_the_thinner_slab": "+0.028 debye (8%)", "in_PBEsol": {"missing_neighbours_per_period_beyond_the_terraces'": 4.0, "estimate_from_the_terrace's_energy_and_square_roots_of_neighbour_counts_meV_per_period": 1544, "fall_in_the_step's_energy_by_relaxation_meV_per_period": 387, "slab": {"face": "(9 9 -2)", "atoms": {"Mo": 73}, "thickness_in_the_terrace's_layers": 8.1, "cell_ang": [[4.424, 0.0, 0.0], [0.0, 14.249, 0.0], [0.0, 0.0, 29.5]], "upper_face's_atoms_that_lack_neighbours": ["Mo at 0.00 12.75 23.28; 7 neighbours; moved by +0.00 -0.13 -0.21; bonds -4.2%; d centre -2.08 eV", "Mo at 2.21 11.30 23.08; 9 neighbours; moved by +0.00 -0.03 -0.16; bonds -2.5%; d centre -2.42 eV", "Mo at 0.00 9.73 22.89; 10 neighbours; moved by +0.00 -0.05 -0.11; bonds -1.7%; d centre -2.39 eV", "Mo at 2.21 8.26 22.67; 10 neighbours; moved by +0.00 +0.02 -0.09; bonds -1.4%; d centre -2.32 eV", "Mo at 0.00 6.70 22.42; 10 neighbours; moved by +0.00 +0.01 -0.10; bonds -1.4%; d centre -2.34 eV", "Mo at 2.21 5.20 22.18; 10 neighbours; moved by +0.00 +0.05 -0.09; bonds -1.1%; d centre -2.32 eV", "Mo at 0.00 3.62 21.93; 10 neighbours; moved by +0.00 +0.01 -0.10; bonds -1.1%; d centre -2.33 eV", "Mo at 2.21 2.08 21.73; 10 neighbours; moved by +0.00 +0.02 -0.06; bonds -1.1%; d centre -2.29 eV", "Mo at 0.00 0.51 21.56; 11 neighbours; moved by +0.00 -0.01 +0.01; bonds -0.6%; d centre -2.50 eV", "Mo at 2.21 13.27 21.37; 13 neighbours; moved by +0.00 +0.05 +0.06; bonds -0.8%; d centre -2.69 eV"]}}, "terrace's_surface_energy_J_per_m2": {"r²SCAN+rVV10": 3.357, "PBEsol": 3.135, "RPBE": 2.643, "LDA": 3.23}, "terrace's_work_function_eV": {"r²SCAN+rVV10": 4.69, "PBEsol": 4.66, "RPBE": 4.38, "LDA": 4.85}, "bulk_lattices_ang": {"r²SCAN+rVV10": {"a": 3.149}, "PBEsol": {"a": 3.128}, "RPBE": {"a": 3.174}, "LDA": {"a": 3.113}}, "run_times": ["r²SCAN+rVV10 fit of a bulk lattice, in VASP (1 atoms): 108 s on 16 vCPUs (AMD EPYC).", "PBEsol fit of a bulk lattice, in VASP (1 atoms): 34 s on 16 vCPUs (AMD EPYC).", "RPBE fit of a bulk lattice, in VASP (1 atoms): 27 s on 16 vCPUs (Intel Xeon).", "LDA fit of a bulk lattice, in VASP (1 atoms): 26 s on 16 vCPUs (Intel Xeon).", "PBEsol relaxation of a slab, in VASP, 2 runs (53 to 73 atoms): 2,014 to 2,825 s each on 32 vCPUs (AMD EPYC).", "r²SCAN+rVV10 single point of a slab, in VASP, 2 runs (53 to 73 atoms): 1,606 to 9,694 s each on 32 vCPUs (AMD EPYC, Intel Xeon).", "PBEsol relaxation of a slab, in VASP, 9 runs (4 to 12 atoms): 90 to 2,325 s each on 16 vCPUs (AMD EPYC).", "r²SCAN+rVV10 single point of a slab, in VASP, 9 runs (4 to 12 atoms): 275 to 2,699 s each on 16 vCPUs (AMD EPYC).", "PBEsol single point of a slab, in VASP, 3 runs (53 to 73 atoms): 1,765 to 19,342 s each on 32 vCPUs (AMD EPYC).", "PBEsol single point of a slab, in VASP, 9 runs (4 to 12 atoms): 87 to 1,060 s each on 16 vCPUs (AMD EPYC, Intel Xeon).", "RPBE single point of a slab, in VASP (73 atoms): 10,320 s on 32 vCPUs (AMD EPYC).", "RPBE single point of a slab, in VASP, 9 runs (4 to 12 atoms): 123 to 1,213 s each on 16 vCPUs (AMD EPYC, Intel Xeon).", "LDA single point of a slab, in VASP (73 atoms): 5,919 s on 32 vCPUs (AMD EPYC).", "LDA single point of a slab, in VASP, 9 runs (4 to 12 atoms): 108 to 1,365 s each on 16 vCPUs (AMD EPYC, Intel Xeon)."]}